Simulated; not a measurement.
{"formula": "Ta5Ga3", "space_group": "I4/mcm", "property": "Bader charges", "method": {"name": "r²SCAN, with Bader's analysis of the density", "program": "our DFT code", "known_error": "In our tests on over 100 crystals, our DFT code's and VASP's mean charges of an element differed by 0.01 e in the median, and by about 0.3 e at most, in perchlorates, where our DFT code's match a calculation with all the electrons."}, "notes": ["Sites are numbered by element in the order of the structure's list, and are given only where an element's atoms differ by 0.05 e or more.", "A Bader charge is not an oxidation state: in a salt it's usually smaller, and in an alloy it also counts how the atoms share the space.", "Our own script averages the atoms' charges, and gives any maximum of the density on a bond between two like atoms of a non-metal or metalloid to those atoms.", "Electrons between the atoms, as in an electride, count as an atom's unless the density has a maximum there.", "The values leave out spin–orbit coupling."], "values": {"mean_charges_e": {"Ta": 0.6, "Ga": -1.0}, "charges_of_unlike_sites_e": {"Ga1": -1.04, "Ga2": -0.98}, "mean_basin_volumes_Å3": {"Ta": 16.8, "Ga": 16.4}}, "structure": {"cell": {"a": 6.708, "c": 11.825}, "sites": [["Ta", "4c", 0, 0, 0], ["Ta", "16l", 0.1626, 0.6626, 0.1551], ["Ga", "4a", 0, 0, 0.25], ["Ga", "8h", 0.3666, 0.8666, 0]], "relaxed_in": "r²SCAN", "starting_structure": "a calculated one from the Materials Project"}, "ground_state": {"method": "r²SCAN", "program": "our DFT code", "energy_above_hull_meV_per_atom": 18, "magnetic_order": "none"}, "run_times": {"this_property": ["Our DFT code, r²SCAN single point with Bader charges (16 atoms, 432 k-points): 20 s on 16 vCPUs (AMD EPYC)."]}}